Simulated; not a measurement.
{"formula": "Zr6PtSb2", "space_group": "P-62m", "property": "plasma frequency and Fermi velocity", "method": {"name": "r²SCAN", "program": "The DFT code and BoltzTraP2 26.3.1", "known_error": "In our tests on 28 metals, its plasma frequencies missed the measured ones by 13% in the median and were mostly too high, most of all in the magnets Fe and FeSn, at 1.7 and 2.6 times the measured."}, "notes": ["BoltzTraP2 interpolated the bands from 120 irreducible k-points. The sums over the Fermi surface are at 300 K, without spin–orbit coupling. The plasma frequency is Drude's, unscreened. All electrons are taken to have one mean free path λ, which isn't calculated. Correlations that make electrons heavier are left out."], "structure": {"cell": {"a": 7.847, "c": 3.715}, "sites": [["Zr", "3f", 0.4058, 0, 0], ["Zr", "3g", 0.7498, 0, 0.5], ["Pt", "1a", 0, 0, 0], ["Sb", "2d", "1/3", "2/3", 0.5]], "relaxed_in": "r²SCAN", "starting_structure": "a calculated one from the Materials Project"}, "values": {"plasma_frequency_eV": 3.22, "rms_fermi_velocity_1e5_m_per_s": 3.63, "resistivity_times_mean_free_path_1e-16_ohm_m2": 17.9, "lowest_plasma_frequency_eV": 1.8, "highest_plasma_frequency_eV": 4.96, "resistivity_times_mean_free_path_along_best_axis_1e-16_ohm_m2": 7.69, "resistivity_times_mean_free_path_along_worst_axis_1e-16_ohm_m2": 53.2}, "ground_state": {"method": "r²SCAN", "program": "dft", "energy_above_hull_meV_per_atom": 0, "magnetic_order": "none"}, "notes_on_the_results": {"notes": ["The plasma frequency is 1.80 eV in the ab plane and 4.96 along c, with a root mean square of 3.22.", "The resistivity times λ is 53.2 × 10⁻¹⁶ Ω m² in the ab plane and 7.69 along c, with a harmonic mean of 17.9."]}, "run_times": {"this_property": ["r²SCAN single point with band energies (9 atoms, 275 k-points, bands at 49 k-points): 19 s on 4 vCPUs (AMD EPYC).", "r²SCAN single point with band energies, 2 runs (9 atoms, 275 k-points): 14 s (bands at 120 k-points) and 27 s (bands at 320 k-points) on 16 vCPUs (AMD EPYC).", "BoltzTraP2, band interpolation and Boltzmann transport, 2 runs (9 atoms): 2 s (8 bands, 49 irreducible k-points) and 3 s (10 bands, 120 irreducible k-points) on 4 vCPUs (Intel Xeon).", "Together these used 13 vCPU-minutes."]}}